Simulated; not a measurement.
{"formula": "ZnIn2Se3S", "space_group": "P1", "property": "band gap under pressure", "method": {"name": "r²SCAN+rVV10, from cells of slightly less and more volume with the shape and atoms relaxed, at 0 K", "program": "dft", "known_error": "In our tests of r²SCAN on nine mostly stiff crystals without moments, the gap's dE/d ln V was on average 1.0 eV from the measured one and its dE/dP 7 meV per GPa, though a soft crystal's error per GPa can be many times that."}, "notes": ["The remaining notes are on the crystal's structure and ground state.", "The gap in r²SCAN+rVV10 is typically 20 to 30% too narrow, by our tests."], "caution": "Some of these results are doubtful; see the notes after them.", "structure": {"cell": {"a": 5.64, "b": 5.649, "c": 6.952, "alpha": 66.15, "beta": 66.18, "gamma": 89.61}, "sites": [["Zn", "1a", 0, 0, 0], ["In", "1a", 0.5071, 0.4895, 0.0034], ["In", "1a", 0.756, 0.2444, 0.5091], ["Se", "1a", 0.1366, 0.0735, 0.2685], ["Se", "1a", 0.3513, 0.8616, 0.7384], ["Se", "1a", 0.6067, 0.6475, 0.2692], ["S", "1a", 0.9011, 0.3707, 0.7541]], "relaxed_in": "r²SCAN+rVV10", "starting_structure": "a calculated one from the Open Quantum Materials Database"}, "values": {"gap_slope_with_pressure_meV_per_GPa": 22.5, "gap_slope_with_log_volume_eV": -0.88, "least_direct_gap_slope_with_log_volume_eV": -0.88, "hydrostatic_bulk_modulus_GPa": 39.1}, "ground_state": {"method": "r²SCAN+rVV10", "program": "dft", "energy_above_hull_meV_per_atom": 10, "band_gap_eV": 1.56, "magnetic_order": "none"}, "notes_on_the_results": {"notes": ["With 2% less and more volume (steps of 0.02 in ln V), and the shape and atoms relaxed, the pressure changes by +0.82 and −0.74 GPa, which is a bulk modulus of 39.1 GPa. Each 1% of volume changes a by 0.34%, b by 0.32% and c by 0.31%, and the angles too.", "The r²SCAN+rVV10 gap changes by +16 meV when squeezed and by −20 meV when stretched, so dE/d ln V is −0.88 eV and dE/dP is 22.5 meV per GPa.", "The gap stays direct, so the least direct gap has nearly the same slope.", "A slope of under 1 eV in the volume is within the method's error, so even its sign is unsure."]}, "run_times": {"this_property": ["r²SCAN+rVV10 relaxation in a fixed cell, 9 runs (7 atoms, 240 k-points): from 22 s (3 steps) to 42 s (5 steps) on 16 vCPUs (AMD EPYC), summing to 4.6 min.", "r²SCAN+rVV10 single point with band energies, 3 runs (7 atoms, 4×4×4 k-mesh): from 8 s (bands at 96 k-points) to 13 s (bands at 119 k-points) on 16 vCPUs (AMD EPYC), summing to 29 s.", "Together these used 81 vCPU-minutes."]}}